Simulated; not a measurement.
{"formula": "YPd4Au3O12", "space_group": "Im-3", "property": "relaxed structure and formation energy", "method": {"name": "r²SCAN", "program": "our DFT code", "known_error": "On oxides and halides in our tests, it missed measured formation enthalpies by 0.07 eV per atom and volumes by 1% on average. Its competing phases and elements may have used any of our builds. Put on one zero, their energies agreed within 0.13 meV per atom in nine of ten, but about one magnetic run in fifty ended in another state."}, "notes": ["A learned potential took the relaxation's first steps, and DFT finished it. No distortion of lower symmetry was looked for, except any that an order of spins or orbitals brings, so the crystal may be unstable against one.", "The values with spin–orbit coupling rest on a further run, with no atom moved. All the others leave it out. In our tests on six compounds, our DFT code and VASP differed by 0.01 eV per atom on average in the coupling's effect on the formation energy.", "The hull is built from a list of measured and predicted phases of these elements, in the same method. Most of those were relaxed by a learned potential and then loosely by DFT, which in a few left the potential's cell as it was.", "In our tests the cohesive energies of 22 transition metals missed by 0.4 eV per atom on average, and a compound carries its elements' errors in proportion.", "The states at the Fermi level are averaged over about 0.1 eV.", "Our list of phases has no other structure of this formula, so none was compared."], "structure": {"cell": {"a": 7.707}, "sites": [["Y", "2a", 0, 0, 0], ["Pd", "8c", 0.25, 0.25, 0.25], ["Au", "6b", 0, 0.5, 0.5], ["O", "24g", 0, 0.1646, 0.2948]], "relaxed_in": "r²SCAN", "before_relaxation": {"source": "a calculated one from the Open Quantum Materials Database", "space_group": "Im-3", "cell": {"a": 7.732}, "sites": [["Y", "2a", 0, 0, 0], ["Pd", "8c", 0.25, 0.25, 0.25], ["Au", "6b", 0, 0.5, 0.5], ["O", "24g", 0, 0.1639, 0.2924]]}}, "values": {"formation_energy_eV_per_atom": -0.799, "energy_above_hull_meV_per_atom": 50, "cohesive_energy_eV_per_atom": 4.04, "band_gap_eV": 0.0, "states_at_fermi_level_per_eV_per_atom": 0.43, "unenhanced_sommerfeld_coefficient_mJ_per_K2_per_mol_of_atoms": 1.02, "density_g_per_cm3": 9.41, "volume_Å3_per_atom": 11.44, "magnetic_order": "none", "formation_energy_with_spin_orbit_eV_per_atom": -0.812, "band_gap_with_spin_orbit_eV": 0.0, "states_at_fermi_level_with_spin_orbit_per_eV_per_atom": 0.44, "dimensions_of_bonding": 3, "is_polar": false, "nearest_neighbours_Å": {"Au–O": 2.03, "Pd–O": 2.07, "Y–O": 2.6}, "neighbours": {"Y": "12 O at 2.60 Å [YO₁₂ icosahedron]", "Pd": "6 O at 2.07 Å [PdO₆ octahedron, angles 85 to 95°]", "Au": "4 O at 2.03 Å [AuO₄ square, angles 77 to 103°]", "O": "1 Au at 2.03 Å, 2 Pd at 2.07 Å and 1 Y at 2.60 Å"}, "shortest_distances_of_other_pairs_Å": {"Y–Pd": 3.34, "Pd–Au": 3.34, "Y–Au": 3.85, "Pd–Pd": 3.85, "Au–Au": 3.85}, "lowest_mixture_of_other_formulas": [{"formula": "PdAu2O4", "space_group": "P4/ncc", "share_of_atoms": 0.438, "formation_energy_eV_per_atom": -0.302, "structure_is_by_analogy": true}, {"formula": "Y2Pd2O7", "space_group": "Fd-3m", "share_of_atoms": 0.275, "formation_energy_eV_per_atom": -2.147, "structure_is_from": "Alexandria"}, {"formula": "Pd2AuO4", "space_group": "I4_1/a", "share_of_atoms": 0.175, "formation_energy_eV_per_atom": -0.432, "structure_is_by_analogy": true}, {"formula": "PdO2", "space_group": "Pnnm", "share_of_atoms": 0.113, "formation_energy_eV_per_atom": -0.449, "structure_is_by_analogy": true}], "energy_above_that_mixture_meV_per_atom": 50}, "notes_on_the_results": {"notes": ["Through its 12 O, Y shares faces with 8 Pd, and edges with 6 Au. Through its 6 O, Pd shares faces with 2 Y, and corners with 6 Pd (Pd–O–Pd 138°) and 6 Au. Through its 4 O, Au shares edges with 2 Y, and corners with 8 Pd.", "The formation energy is relative to hcp Y (ferromagnetic in r²SCAN, unlike the real metal; the moments lower that metal by about 40 meV per Y atom), fcc Pd (ferromagnetic in r²SCAN, unlike the real metal; the moments lower that metal by about 10 meV per Pd atom), fcc Au and O₂ molecules.", "No lower state came from starting with parallel or opposed spins. The relaxation ended with a net 0.10 μB in its cell of 20 atoms, which counts as only a trace, so the final run had no spin."]}, "run_times": {"relaxation_and_ground_state": ["The learned potential PET-MAD, first guess at the structure, which DFT may not use (20 atoms): 14 s on 4 vCPUs (AMD EPYC).", "Our DFT code, r²SCAN single point, 7 runs (20 atoms): from 8 s (5×5×5 k-mesh, light settings) to 35 s (5×5×5 k-mesh, spin-polarised, light settings) on 4 vCPUs, summing to 2.0 min.", "Our DFT code, r²SCAN single point, 9 runs: from 7 s (20 atoms, 8×8×8 k-mesh) to 31 s (40 atoms, 54 k-points, spin-polarised, light settings) on 16 vCPUs, summing to 2.4 min.", "Our DFT code, r²SCAN relaxation, 2 runs (20 atoms, 6×6×6 k-mesh, spin-polarised, 5 steps): 21 to 25 s each on 16 vCPUs (AMD EPYC).", "Our DFT code, r²SCAN single point with band energies (20 atoms, 6×6×6 k-mesh, bands at 57 k-points): 6 s on 16 vCPUs (AMD EPYC).", "Our DFT code, r²SCAN single point with density of states (20 atoms, 5×5×5 k-mesh, 10×10×10 k-mesh for the density of states): 8 s on 16 vCPUs (AMD EPYC).", "Our DFT code, r²SCAN+SOC single point with density of states (20 atoms, 5×5×5 k-mesh, 10×10×10 k-mesh for the density of states): 23 s on 16 vCPUs (AMD EPYC).", "Together these used 69 vCPU-minutes."]}}